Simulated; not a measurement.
{"formula": "LaPtSi", "space_group": "P-6m2", "property": "plasma frequency and Fermi velocity", "method": {"name": "r²SCAN", "program": "The DFT code and BoltzTraP2 26.3.1", "known_error": "In our tests on 28 metals, its plasma frequencies missed the measured ones by 13% in the median and were mostly too high, most of all in the magnets Fe and FeSn, at 1.7 and 2.6 times the measured."}, "notes": ["BoltzTraP2 interpolated the bands from 240 irreducible k-points. The sums over the Fermi surface are at 300 K, without spin–orbit coupling. The plasma frequency is Drude's, unscreened. All electrons are taken to have one mean free path λ, which isn't calculated. Correlations that make electrons heavier are left out."], "caution": "The crystal's structure or ground state is in some doubt; see the notes after the results.", "structure": {"cell": {"a": 4.206, "c": 4.397}, "sites": [["La", "1a", 0, 0, 0], ["Pt", "1d", "1/3", "2/3", 0.5], ["Si", "1f", "2/3", "1/3", 0.5]], "relaxed_in": "r²SCAN", "starting_structure": "a calculated one from the Alexandria database"}, "values": {"plasma_frequency_eV": 4.41, "rms_fermi_velocity_1e5_m_per_s": 5.11, "resistivity_times_mean_free_path_1e-16_ohm_m2": 14.4, "lowest_plasma_frequency_eV": 2.23, "highest_plasma_frequency_eV": 5.16, "resistivity_times_mean_free_path_along_best_axis_1e-16_ohm_m2": 10.9, "resistivity_times_mean_free_path_along_worst_axis_1e-16_ohm_m2": 40.0}, "ground_state": {"method": "r²SCAN", "program": "dft", "energy_above_hull_meV_per_atom": 33, "magnetic_order": "none"}, "notes_on_the_results": {"notes": ["The plasma frequency is 5.16 eV in the ab plane and 2.23 along c, with a root mean square of 4.41. On their own k-mesh, these sums have 0.64 states per eV and atom at the Fermi level.", "The resistivity times λ is 10.9 × 10⁻¹⁶ Ω m² in the ab plane and 40.0 along c, with a harmonic mean of 14.4.", "The remaining notes are on the crystal's structure and ground state.", "The crystal lies 33 meV per atom above another structure of this formula, one from the Materials Project in space group I4_1md."]}, "run_times": {"this_property": ["r²SCAN single point with band energies, 3 runs (3 atoms, 900 k-points): from 9 s (bands at 96 k-points) to 16 s (bands at 320 k-points) on 4 vCPUs (Intel Xeon), summing to 39 s.", "BoltzTraP2, band interpolation and Boltzmann transport, 2 runs (3 atoms, 4 bands): 7 s (96 irreducible k-points) and 7 s (240 irreducible k-points) on 4 vCPUs (Intel Xeon).", "Together these used 3.5 vCPU-minutes."]}}